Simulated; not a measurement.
{"formula": "NiCoPdS4", "space_group": "Imma", "property": "band gap", "method": {"name": "HSE06, without phonons or spin–orbit coupling", "program": "dft", "known_error": "In our tests HSE06 closed several narrow gaps, of up to 0.3 eV, and an optical one of 0.75 eV. A zero can also be false where the real crystal has a lower symmetry."}, "notes": ["The calculation keeps the crystal's symmetry, so it could miss a gap that needs orbitals or charges to order, or atoms to pair."], "values": {"band_gap_eV": 0.0}, "structure": {"cell": {"a": 6.706, "b": 6.844, "c": 9.568}, "sites": [["Ni", "4a", 0, 0, 0], ["Co", "4c", 0.25, 0.25, 0.25], ["Pd", "4e", 0, 0.25, 0.628], ["S", "8h", 0, 0.0322, 0.2371], ["S", "8i", 0.2231, 0.25, 0.016]], "relaxed_in": "r²SCAN", "starting_structure": "a calculated one from the Alexandria database"}, "ground_state": {"method": "r²SCAN", "program": "dft", "energy_above_hull_meV_per_atom": 33, "band_gap_eV": 0.0, "magnetic_order": "none"}, "run_times": {"this_property": ["HSE06 single point with band energies (14 atoms, 4×4×4 k-mesh, bands at 4 k-points): 31 s on 16 vCPUs (AMD EPYC).", "HSE06 single point (14 atoms, 4×4×4 k-mesh): 23 s on 16 vCPUs (AMD EPYC).", "Together these used 14 vCPU-minutes."]}}